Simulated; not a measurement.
{"material": "amorphous SiO₂/largely crystalline HfO₂ with an oxide layer of 50% Gd and 50% Zr", "family": "dipole layers between amorphous silica and largely crystalline hafnia", "design": {"dopant": "Gd", "codopant": "Zr", "share": 50}, "added_cations_1e14_per_cm2": {"Gd": 3.63, "Zr": 3.63}, "method": "Learned potentials made this structure. NEP89 quenched the two films, and PET-MAD relaxed them, and then, with every mass set to 25 u, melted the middle of the stack at 5000 K, held it at 3200 K for 4.5 ps, cooled it to 1400 K in 9 ps and then to 100 K, and relaxed it. r²SCAN in VASP at 420 eV (PAW, Γ point, dipole correction) then relaxed it for up to 12 steps, towards 0.12 eV/Å. Atoms tagged 0 stayed where the potentials put them, and those tagged 2 moved as one body. A threshold shift is the vacuum step of a blank, which is the same stack with a layer of HfO₂, less this stack's. The learned potential is poor for open 4f shells, so it melted Y in place of Gd, and only the DFT relaxation tells the two apart. There Gd is trivalent, with its 4f electrons held in the core, so their levels are left out of the gap. Our DFT code has no PAW file of Eu, Gd or Yb with 4f in the core, so VASP calculated these cells. The undoped ones are our DFT code's.", "check_against_measurements": "This method missed its check: for six elements, differences between mean shifts were 0.32 V off, where 0.25 was allowed and predicting no change gives 0.44. That supports a large change's direction, and not its size. The other quantities are unchecked. Measured with Gd alone, in other stacks: about −0.35 V from a cap of unknown dose, though +0.11 V without the gate's silicon overlayer (Caraveo-Frescas et al., Applied Physics Letters, 2012). No measured shift was compared for Zr.", "limits": "There is no silicon channel, gate metal or fixed charge, and the layer was put at the interface by hand. The potentials have no explicit long-range electrostatics. PET-MAD's energies favour large dipoles more than r²SCAN's do, so it probably exaggerates differences between layers. The slab's free faces can set its gap. The melt's height is fixed by an assumed volume for each oxide, which the added thickness mostly repeats.", "note": "This is one small glass. Its step scatters from glass to glass by 0.6 to 1.2 V, depending on the layer, so only the mean of many is a prediction. A state's shares are of its weight inside VASP's PAW spheres, and another division would give other shares.", "zero_of_the_shifts": "The blank only adds HfO₂ to HfO₂, which should shift nothing, yet its vacuum step lies 0.26 ± 0.05 V from that of the stack with no layer, for an unknown cause. So the zero of these shifts is unsure by about that much, and those from the blank were mostly more negative than the measured ones. This layer's mean shift is negative from the blank and positive from the stack with no layer, so the calculation doesn't show which way it moves a threshold.", "threshold_shift_of_all_cells_V": {"mean": -0.202, "standard_error": 0.063, "cells": 128, "mean_from_the_stack_with_no_layer": 0.063}, "r2SCAN": {"vacuum_step_hafnia_less_silica_eV": -0.585, "slab_gap_eV": 4.222, "highest_filled_state_shares": {"O": 0.92, "Si": 0.0, "Hf": 0.08, "Zr": 0.0, "Gd": 0.01}, "lowest_empty_state_shares": {"O": 0.15, "Si": 0.0, "Hf": 0.52, "Zr": 0.27, "Gd": 0.06}, "threshold_shift_V": -1.237, "largest_force_left_eV_per_angstrom": 0.111, "dopants": {"Gd": {"effective_coordination_number": 5.44, "oxygen_bond_angstrom": 2.277, "share_of_its_oxygens_on_Si": 0.21, "share_of_its_oxygens_on_Hf": 0.74}, "Zr": {"effective_coordination_number": 5.2, "oxygen_bond_angstrom": 2.066, "share_of_its_oxygens_on_Si": 0.11, "share_of_its_oxygens_on_Hf": 0.79}}, "Si_O_Si_bridges": 45, "oxygens_on_one_Si": 7, "O_O_bonds": 0}, "structure_from_the_learned_potentials": {"cell_angstrom": [10.5, 10.5, 29.0], "elements": "O O Si O O O O O O Si Si Si Si O O Si O Si O O O Si Si O O Si O O Si O O O O Si O Si Si O O Si O O O O O O O O Si O O O Si O O O O Si Si Si Si O Si Si O O O O O Si O O Hf O O Hf O Hf Hf O O O Hf Hf O O Hf O Hf O Hf O O O Hf O Hf O O O O O Hf O O O O O O O O O O O O O O O O Hf O O Hf Hf O O O Hf O O Hf Hf O O O Hf O O Hf Hf O Hf Hf Hf O O O Zr Zr Gd Zr Gd O Zr Gd O O O O O O O O Gd O O", "tags": "1100100101001000111011101110101010011110011010010110010101100001001110102121212121212111222222121111122122221112111121111112112222112222122121221111111111111111111111", "positions_angstrom": [[0.563, 3.314, 12.196], [4.379, 8.497, 9.772], [0.344, 5.976, 6.1], [9.718, 9.804, 5.289], [6.937, 9.039, 15.192], [4.152, 6.838, 7.787], [7.251, 0.693, 5.173], [9.21, 4.938, 11.299], [0.529, 8.757, 7.408], [6.709, 10.231, 11.287], [0.458, 9.596, 8.78], [3.5, 6.407, 6.36], [4.618, 4.979, 11.908], [6.832, 5.11, 6.65], [0.654, 3.058, 7.832], [5.507, 4.121, 6.519], [6.79, 10.309, 9.675], [9.362, 9.062, 11.189], [7.417, 5.232, 8.961], [6.113, 8.684, 7.793], [4.492, 8.018, 14.598], [6.094, 4.249, 9.303], [8.507, 6.178, 12.092], [4.323, 5.068, 5.903], [0.235, 9.432, 12.008], [1.548, 8.589, 11.505], [4.567, 1.748, 14.513], [5.189, 3.599, 8.027], [0.645, 2.127, 9.156], [5.562, 2.706, 5.647], [4.55, 5.348, 13.646], [8.28, 10.356, 7.376], [6.22, 1.128, 11.917], [6.818, 10.139, 8.06], [4.544, 0.043, 5.257], [2.09, 2.915, 11.718], [2.95, 1.518, 14.279], [5.735, 9.05, 11.873], [9.559, 9.426, 9.619], [5.759, 1.071, 5.81], [3.595, 9.379, 7.407], [4.193, 6.77, 11.848], [6.704, 2.974, 10.107], [9.48, 6.137, 7.03], [2.618, 1.702, 12.682], [8.721, 3.647, 7.38], [3.735, 7.748, 5.398], [1.514, 8.869, 9.862], [0.486, 8.895, 5.773], [9.838, 2.541, 10.05], [9.035, 7.493, 11.286], [1.92, 6.02, 6.578], [4.563, 8.34, 8.211], [8.304, 2.728, 12.2], [1.916, 9.595, 5.329], [5.13, 5.025, 10.337], [0.292, 7.362, 5.204], [4.397, 8.311, 11.341], [6.751, 2.64, 11.686], [8.717, 0.44, 5.905], [3.476, 9.358, 5.779], [0.119, 4.393, 5.622], [10.071, 3.192, 6.616], [9.609, 3.378, 11.444], [9.642, 1.796, 5.903], [0.574, 0.648, 8.404], [9.074, 6.268, 13.651], [1.915, 2.341, 10.168], [5.657, 3.617, 12.444], [8.234, 5.179, 7.517], [8.182, 9.919, 11.864], [5.866, 0.78, 7.406], [6.634, 5.933, 22.3], [3.998, 4.108, 16.242], [4.886, 7.047, 22.009], [5.165, 3.643, 14.672], [6.633, 4.56, 23.772], [4.753, 4.364, 19.761], [1.387, 3.27, 23.4], [8.382, 5.653, 18.342], [3.136, 4.561, 23.771], [6.586, 0.454, 20.13], [8.386, 8.52, 23.396], [6.7, 1.477, 18.3], [1.388, 9.775, 21.814], [9.834, 8.672, 15.475], [8.323, 4.184, 19.704], [10.102, 3.113, 19.877], [3.134, 5.933, 22.298], [3.135, 9.81, 23.772], [10.135, 0.687, 22.296], [10.135, 4.563, 23.773], [3.136, 2.12, 23.827], [6.636, 7.37, 23.825], [1.455, 9.671, 19.704], [1.387, 4.524, 21.816], [10.229, 6.887, 18.36], [6.652, 5.664, 20.154], [3.091, 5.757, 20.194], [8.464, 8.219, 17.877], [6.845, 0.803, 16.38], [8.384, 4.525, 21.817], [8.386, 3.269, 23.4], [6.402, 3.191, 19.421], [10.136, 2.121, 23.824], [3.134, 7.369, 23.823], [4.886, 1.798, 22.01], [10.136, 7.372, 23.824], [9.914, 0.722, 16.358], [10.189, 8.359, 19.817], [4.834, 5.751, 18.295], [8.384, 9.774, 21.812], [1.452, 7.177, 12.322], [10.19, 0.427, 20.14], [1.788, 8.133, 14.838], [3.138, 0.342, 20.229], [8.385, 7.049, 22.009], [3.154, 3.269, 19.507], [0.914, 3.2, 17.704], [3.03, 6.975, 13.753], [6.591, 8.412, 19.718], [1.435, 8.184, 17.92], [10.197, 1.631, 18.297], [6.635, 0.684, 22.3], [1.689, 5.608, 18.043], [8.4, 2.938, 17.914], [10.135, 9.813, 23.766], [1.386, 8.52, 23.396], [4.885, 9.771, 21.815], [1.387, 1.801, 22.009], [6.568, 6.888, 18.305], [1.39, 4.206, 19.61], [4.886, 4.522, 21.814], [6.636, 2.12, 23.826], [6.636, 9.811, 23.771], [4.886, 8.517, 23.398], [1.844, 5.587, 14.76], [8.385, 1.8, 22.008], [3.135, 0.684, 22.3], [3.192, 7.026, 18.517], [1.385, 7.05, 22.008], [4.801, 9.711, 19.628], [10.134, 5.935, 22.3], [4.886, 3.268, 23.398], [4.779, 8.291, 17.837], [2.845, 0.09, 15.023], [6.929, 6.193, 12.332], [2.054, 4.18, 16.244], [8.37, 9.845, 16.364], [5.039, 10.032, 15.832], [8.415, 9.381, 19.771], [1.16, 9.821, 16.163], [6.84, 6.28, 16.333], [0.126, 6.977, 14.727], [6.439, 7.106, 14.329], [3.152, 8.401, 19.911], [8.398, 0.305, 18.339], [4.95, 0.47, 18.041], [6.996, 3.702, 15.048], [3.073, 9.047, 11.976], [3.132, 4.173, 11.803], [10.276, 5.684, 20.025], [1.316, 0.382, 18.125], [8.33, 4.641, 16.348], [10.138, 5.975, 16.39], [2.016, 2.603, 15.035]]}, "structure_after_r2SCAN": {"cell_angstrom": [10.5, 10.5, 29.0], "elements": "O O Si O O O O O O Si Si Si Si O O Si O Si O O O Si Si O O Si O O Si O O O O Si O Si Si O O Si O O O O O O O O Si O O O Si O O O O Si Si Si Si O Si Si O O O O O Si O O Hf O O Hf O Hf Hf O O O Hf Hf O O Hf O Hf O Hf O O O Hf O Hf O O O O O Hf O O O O O O O O O O O O O O O O Hf O O Hf Hf O O O Hf O O Hf Hf O O O Hf O O Hf Hf O Hf Hf Hf O O O Zr Zr Gd Zr Gd O Zr Gd O O O O O O O O Gd O O", "tags": "1100100101001000111011101110101010011110011010010110010101100001001110102121212121212111222222121111122122221112111121111112112222112222122121221111111111111111111111", "positions_angstrom": [[0.59, 3.328, 12.127], [4.39, 8.565, 9.757], [0.344, 5.976, 6.1], [9.718, 9.804, 5.289], [6.956, 9.16, 14.874], [4.152, 6.838, 7.787], [7.251, 0.693, 5.173], [9.274, 4.931, 11.14], [0.529, 8.757, 7.408], [6.75, 10.244, 11.276], [0.458, 9.596, 8.78], [3.5, 6.407, 6.36], [4.638, 5.015, 11.827], [6.832, 5.11, 6.65], [0.654, 3.058, 7.832], [5.507, 4.121, 6.519], [6.821, 10.313, 9.669], [9.412, 9.071, 11.213], [7.425, 5.255, 8.951], [6.113, 8.684, 7.793], [4.498, 8.025, 14.45], [6.111, 4.259, 9.274], [8.545, 6.092, 12.019], [4.323, 5.068, 5.903], [0.299, 9.516, 11.972], [1.594, 8.651, 11.462], [4.636, 1.804, 14.346], [5.189, 3.599, 8.027], [0.655, 2.122, 9.133], [5.562, 2.706, 5.647], [4.601, 5.385, 13.536], [8.28, 10.356, 7.376], [6.261, 1.143, 11.888], [6.818, 10.139, 8.06], [4.544, 0.043, 5.257], [2.119, 2.99, 11.612], [3.037, 1.574, 14.071], [5.784, 9.05, 11.856], [9.574, 9.365, 9.624], [5.759, 1.071, 5.81], [3.595, 9.379, 7.407], [4.209, 6.808, 11.759], [6.742, 2.986, 10.06], [9.48, 6.137, 7.03], [2.708, 1.752, 12.484], [8.721, 3.647, 7.38], [3.735, 7.748, 5.398], [1.556, 8.91, 9.83], [0.486, 8.895, 5.773], [9.839, 2.466, 10.032], [9.153, 7.505, 11.449], [1.92, 6.02, 6.578], [4.563, 8.34, 8.211], [8.322, 2.774, 12.16], [1.916, 9.595, 5.329], [5.127, 5.051, 10.263], [0.292, 7.362, 5.204], [4.424, 8.356, 11.316], [6.774, 2.658, 11.639], [8.717, 0.44, 5.905], [3.476, 9.358, 5.779], [0.119, 4.393, 5.622], [10.071, 3.192, 6.616], [9.636, 3.37, 11.38], [9.642, 1.796, 5.903], [0.574, 0.648, 8.404], [9.037, 6.012, 13.604], [1.944, 2.416, 10.074], [5.655, 3.63, 12.348], [8.234, 5.179, 7.517], [8.222, 9.936, 11.851], [5.866, 0.78, 7.406], [6.667, 6.105, 21.92], [4.112, 4.132, 16.117], [4.918, 7.218, 21.629], [5.238, 3.683, 14.547], [6.665, 4.732, 23.392], [4.753, 4.544, 19.381], [1.419, 3.441, 23.02], [8.452, 5.806, 18.009], [3.168, 4.732, 23.39], [6.633, 0.624, 19.773], [8.418, 8.691, 23.016], [6.735, 1.651, 17.961], [1.42, 9.946, 21.433], [9.82, 8.878, 14.952], [8.332, 4.33, 19.344], [10.117, 3.295, 19.549], [3.166, 6.105, 21.917], [3.167, 9.982, 23.392], [10.168, 0.858, 21.916], [10.168, 4.734, 23.392], [3.168, 2.291, 23.446], [6.668, 7.541, 23.444], [1.486, 9.85, 19.35], [1.419, 4.696, 21.436], [10.264, 7.094, 18.049], [6.693, 5.827, 19.782], [3.13, 5.936, 19.838], [8.544, 8.394, 17.509], [6.876, 0.933, 16.066], [8.416, 4.696, 21.437], [8.418, 3.441, 23.019], [6.398, 3.374, 19.05], [10.168, 2.293, 23.444], [3.167, 7.54, 23.442], [4.918, 1.97, 21.629], [10.168, 7.544, 23.444], [9.928, 0.907, 16.023], [10.212, 8.552, 19.494], [4.87, 5.977, 17.964], [8.416, 9.946, 21.432], [1.447, 7.225, 12.246], [10.209, 0.609, 19.784], [1.843, 8.129, 14.732], [3.166, 0.521, 19.857], [8.417, 7.22, 21.628], [3.147, 3.484, 19.08], [0.842, 3.401, 17.368], [3.06, 6.967, 13.656], [6.62, 8.58, 19.309], [1.456, 8.378, 17.637], [10.196, 1.792, 17.973], [6.667, 0.855, 21.919], [1.748, 5.775, 17.701], [8.426, 3.08, 17.607], [10.167, 9.984, 23.385], [1.419, 8.691, 23.016], [4.917, 9.943, 21.435], [1.419, 1.972, 21.629], [6.64, 7.008, 17.985], [1.384, 4.4, 19.282], [4.919, 4.694, 21.434], [6.668, 2.291, 23.445], [6.668, 9.982, 23.391], [4.918, 8.689, 23.018], [1.856, 5.591, 14.558], [8.417, 1.972, 21.628], [3.167, 0.855, 21.92], [3.215, 7.22, 18.181], [1.417, 7.221, 21.627], [4.819, 9.89, 19.275], [10.167, 6.106, 21.92], [4.919, 3.44, 23.018], [4.758, 8.511, 17.486], [2.906, 0.103, 14.698], [6.959, 6.157, 12.103], [2.16, 4.255, 16.05], [8.393, 10.032, 15.997], [5.043, 10.101, 15.618], [8.44, 9.563, 19.408], [1.163, 9.98, 15.837], [6.898, 6.359, 16.042], [0.128, 7.148, 14.387], [6.463, 7.204, 14.078], [3.183, 8.584, 19.572], [8.429, 0.478, 17.982], [4.982, 0.67, 17.731], [7.056, 3.66, 14.893], [3.107, 9.09, 11.954], [3.123, 4.268, 11.716], [10.337, 5.877, 19.689], [1.328, 0.573, 17.788], [8.494, 4.79, 15.95], [10.187, 6.319, 16.111], [2.112, 2.635, 14.856]]}, "run_times": ["melt and quench of 2 cells with the learned potential PET-MAD, 64 runs (166 atoms): 2,068 to 4,930 s each on 4 vCPUs (AMD EPYC, Intel Xeon).", "r²SCAN relaxation in VASP, 128 runs (166 atoms): 1,004 to 11,550 s each on 16 vCPUs (AMD EPYC, Intel Xeon).", "HSE06 single point in VASP, 4 runs (166 atoms): 1,607 to 2,056 s each on 16 vCPUs (AMD EPYC, Intel Xeon)."]}